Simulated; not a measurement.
{"material": "Pt₃In on SiGe(110)", "family": "metallic compounds on silicon and germanium", "design": {"semiconductor": "SiGe", "face": "(110)", "contact": "Pt3In"}, "name": "Pt₃In on SiGe(110)", "semiconductor": "SiGe", "semiconductor_face": "(110)", "contact": "Pt3In", "contact_structure": "relaxed from COD 9009698", "contact_space_group": "Pm-3m", "spin": "none, so any magnetic order is left out", "terminating_element": null, "segregated_element": null, "method": "Periodic cells of alternating semiconductor and contact, each with two interfaces and its own orientation of the contact, which takes the strain. The learned potential PET-MAD chose each cell's endings and arrangement. Our DFT code then relaxed all but the semiconductor's middle in r²SCAN (PAW, 480 eV). A barrier joins r²SCAN's Fermi level to the bulk's HSE06 band edges through the electrostatic potential in that middle, with spin–orbit coupling in the valence edge. It and the interface energy are means of the cell's two interfaces. The interface energy is against the bulk semiconductor and the strained contact, whose strain energy is the learned potential's, at the chemical potentials given, which are in the middle of any range that is left free, and against the pure element for any added atoms. That with no reservoir has each cell at the potentials that favour it least, of those that the two crystals allow. A relaxation has settled once its forces are under 0.12 eV/Å and the next step promises under 0.03 eV, or once they are under 0.35 eV/Å and two steps have gained under 0.03 eV.", "check_against_measurements": {"summary": "This method failed its comparison with measurements on such contacts. Against published barriers of 12 compound contacts on Si and Ge, half of them sputtered nitrides and most with one reading, it was 0.30 eV off (root mean square). The difference between two contacts was 0.36 eV off, which is worse than the 0.26 eV of predicting none, and had the right sign in only 7 of 18 pairs that differ by 0.2 eV or more. Three of the nitrides, including the worst miss, had an amorphous layer at the interface, which the calculation lacks, but it fails without them too. SiGe and interface energies are unchecked. So these values are this method's, and aren't known to be a real contact's.", "properties": {}}, "notes": ["every interface is clean and at 0 K; the search lets the outer 3 to 4 Å of each crystal mix, which for a reactive metal can take up most or all of the contact, as that may be only 11 Å thick", "the search is short and can miss the lowest arrangement, and the barriers have no image lowering or band bending", "the k-mesh is shifted to leave out the zone's centre, so states at a band's very edge aren't sampled; a negative barrier means that the Fermi level lies in the band, and its size is rough", "VASP supplied the band edges' small steps from the k-mesh to the true extrema, and the spin–orbit shift", "SiGe is an ordered crystal, which stands for the alloy with equal parts"], "caution": "Some of these results are doubtful; see the notes after them.", "electron_barrier_eV": 0.82, "hole_barrier_eV": 0.22, "hse06_band_gap_eV": 1.03, "interface_energy_J_per_m2": -1.3, "interface_energy_with_no_reservoir_J_per_m2": -0.97, "values_are": "means over the cells", "cells_without_a_result": 0, "barrier_standard_error_eV": 0.14, "barrier_standard_error_is": "from the 0.14 eV by which such a contact's cells usually scatter", "chemical_potentials_against_the_elements_eV": {"Si": 0.01, "Ge": 0.01, "Pt": -0.28, "In": -0.88}, "cells": [{"contact_face": "(110)", "contact_strains_percent": [-2.3, -2.3], "area_angstrom2": 43.5, "formula": "Ge25In8Pt30Si28", "electron_barrier_eV": 0.82, "hole_barrier_eV": 0.22, "interface_energy_J_per_m2": -1.3, "k_mesh": [4, 4, 1], "largest_force_eV_per_angstrom": 0.051, "relaxation_settled": true, "thickest_mixed_layer_angstrom": 5.7, "contact_atoms": 38, "contact_atoms_over_3.6_angstrom_from_the_semiconductors": 14, "structure_from_the_learned_potential": {"lattice_angstrom": [[3.921, 5.545, 0.0], [-3.921, 5.545, 0.0], [-1.681, 0.442, 39.397]], "species": ["Pt", "Pt", "Pt", "Pt", "In", "In", "Si", "Si", "Pt", "Pt", "Pt", "Pt", "Si", "Si", "Ge", "Si", "Pt", "Pt", "Pt", "Ge", "Ge", "Pt", "Ge", "Si", "Si", "Ge", "Si", "Ge", "Si", "Si", "Ge", "Ge", "Si", "Si", "Ge", "Ge", "Si", "Si", "Ge", "Ge", "Si", "Si", "Ge", "Ge", "Si", "Si", "Ge", "Ge", "Si", "Si", "Ge", "Ge", "Si", "Si", "Ge", "Ge", "Ge", "Si", "Si", "Ge", "Ge", "Ge", "Si", "Pt", "Ge", "Si", "Pt", "Pt", "Si", "Pt", "Pt", "Si", "Pt", "In", "In", "Pt", "Pt", "Pt", "Pt", "Pt", "Pt", "In", "In", "Pt", "Pt", "Pt", "Pt", "Pt", "Pt", "In", "In"], "cartesian_positions_angstrom": [[-3.434, 5.72, -17.787], [0.391, 5.7, -17.773], [0.507, 2.89, -17.635], [0.381, 8.426, -17.556], [2.412, 7.036, -16.411], [-1.556, 6.94, -16.151], [0.424, 10.051, -15.813], [0.5, 4.417, -15.823], [-1.493, 4.492, -14.393], [-0.167, 8.352, -14.245], [2.283, 5.306, -14.277], [0.862, 2.898, -13.905], [2.364, 7.693, -13.596], [0.202, 6.128, -13.205], [-2.991, 6.098, -13.187], [-1.274, 9.205, -12.19], [0.848, 8.126, -11.685], [-1.224, 4.96, -11.604], [2.882, 6.109, -11.581], [0.21, 2.924, -11.283], [0.535, 10.302, -10.258], [-1.637, 7.553, -10.211], [1.592, 6.914, -9.66], [-0.394, 5.647, -9.539], [-1.962, 8.34, -8.052], [0.018, 9.702, -7.851], [1.933, 8.272, -7.731], [-0.055, 4.118, -7.75], [-3.88, 5.564, -5.904], [-0.037, 5.553, -5.851], [-1.954, 7.007, -5.967], [1.96, 6.873, -5.825], [-1.96, 8.317, -3.921], [-1.96, 2.772, -3.921], [0.0, 9.703, -3.921], [0.0, 4.158, -3.921], [0.0, 0.0, -1.96], [0.0, 5.545, -1.96], [-1.96, 6.931, -1.96], [1.96, 6.931, -1.96], [-1.96, 8.317, 0.0], [-1.96, 2.772, 0.0], [0.0, 9.703, 0.0], [0.0, 4.158, 0.0], [-3.921, 5.545, 1.96], [0.0, 5.545, 1.96], [-1.96, 6.931, 1.96], [1.96, 6.931, 1.96], [1.96, 2.772, 3.921], [-1.96, 2.772, 3.921], [0.0, 9.703, 3.921], [0.0, 4.158, 3.921], [-3.927, 5.526, 5.938], [-0.003, 5.54, 5.873], [-1.963, 6.919, 5.869], [1.957, 6.926, 5.877], [0.005, 4.092, 7.779], [-1.914, 8.337, 7.806], [1.918, 8.332, 7.82], [0.006, 9.787, 8.006], [-1.965, 6.784, 9.647], [1.896, 6.871, 9.714], [-0.022, 5.38, 9.804], [-0.069, 10.94, 10.27], [2.254, 3.631, 10.988], [-2.473, 3.619, 11.463], [-0.068, 7.325, 11.492], [-0.07, 3.954, 11.703], [-0.339, 1.537, 12.021], [-2.184, 5.813, 12.43], [1.711, 7.627, 13.513], [-0.854, 7.445, 13.821], [0.568, 2.191, 14.121], [0.807, 4.948, 14.19], [-3.204, 4.629, 14.507], [-1.283, 8.914, 15.678], [-1.201, 6.106, 15.749], [2.691, 6.149, 15.76], [-1.184, 3.366, 15.838], [-3.212, 4.72, 17.297], [0.732, 4.775, 17.264], [0.73, 7.536, 17.218], [0.735, 1.962, 17.255], [2.682, 6.128, 18.722], [-1.245, 6.129, 18.716], [-1.221, 3.382, 18.752], [-1.263, 8.908, 18.716], [0.705, 7.537, 20.145], [0.734, 1.987, 20.145], [0.735, 4.752, 20.252], [-3.213, 4.699, 20.267]]}, "structure_relaxed_in_r2scan": {"lattice_angstrom": [[3.921, 5.545, 0.0], [-3.921, 5.545, 0.0], [-1.697, 0.505, 39.393]], "species": ["Pt", "Pt", "Pt", "Pt", "In", "In", "Si", "Si", "Pt", "Pt", "Pt", "Pt", "Si", "Si", "Ge", "Si", "Pt", "Pt", "Pt", "Ge", "Ge", "Pt", "Ge", "Si", "Si", "Ge", "Si", "Ge", "Si", "Si", "Ge", "Ge", "Si", "Si", "Ge", "Ge", "Si", "Si", "Ge", "Ge", "Si", "Si", "Ge", "Ge", "Si", "Si", "Ge", "Ge", "Si", "Si", "Ge", "Ge", "Si", "Si", "Ge", "Ge", "Ge", "Si", "Si", "Ge", "Ge", "Ge", "Si", "Pt", "Ge", "Si", "Pt", "Pt", "Si", "Pt", "Pt", "Si", "Pt", "In", "In", "Pt", "Pt", "Pt", "Pt", "Pt", "Pt", "In", "In", "Pt", "Pt", "Pt", "Pt", "Pt", "Pt", "In", "In"], "cartesian_positions_angstrom": [[-3.432, 5.652, -17.763], [0.426, 5.625, -17.779], [0.481, 2.852, -17.607], [0.46, 8.356, -17.619], [2.424, 6.916, -16.424], [-1.526, 6.933, -16.226], [0.577, 9.907, -15.847], [0.476, 4.371, -15.797], [-1.478, 4.484, -14.363], [-0.293, 8.346, -14.251], [2.231, 5.321, -14.217], [0.808, 2.901, -13.767], [2.327, 7.691, -13.577], [0.143, 6.154, -13.248], [-3.04, 6.066, -13.212], [-1.274, 9.263, -12.186], [0.829, 8.135, -11.719], [-1.22, 4.925, -11.603], [2.889, 6.116, -11.528], [0.252, 2.897, -11.172], [0.528, 10.254, -10.246], [-1.522, 7.642, -10.172], [1.544, 6.97, -9.669], [-0.447, 5.628, -9.533], [-1.946, 8.364, -8.009], [0.045, 9.716, -7.817], [1.938, 8.271, -7.7], [-0.052, 4.123, -7.738], [-3.877, 5.582, -5.875], [-0.038, 5.554, -5.838], [-1.95, 7.014, -5.948], [1.957, 6.866, -5.809], [-1.96, 8.317, -3.921], [-1.96, 2.772, -3.921], [0.0, 9.703, -3.921], [0.0, 4.158, -3.921], [0.0, 0.0, -1.96], [0.0, 5.545, -1.96], [-1.96, 6.931, -1.96], [1.96, 6.931, -1.96], [-1.96, 8.317, 0.0], [-1.96, 2.772, 0.0], [0.0, 9.703, 0.0], [0.0, 4.158, 0.0], [-3.921, 5.545, 1.96], [0.0, 5.545, 1.96], [-1.96, 6.931, 1.96], [1.96, 6.931, 1.96], [1.96, 2.772, 3.921], [-1.96, 2.772, 3.921], [0.0, 9.703, 3.921], [0.0, 4.158, 3.921], [-3.925, 5.522, 5.933], [0.012, 5.562, 5.853], [-1.965, 6.907, 5.843], [1.974, 6.939, 5.876], [0.035, 4.134, 7.758], [-1.907, 8.328, 7.751], [1.944, 8.37, 7.802], [-0.001, 9.774, 7.994], [-2.022, 6.805, 9.625], [1.944, 6.959, 9.749], [-0.037, 5.457, 9.777], [-0.088, 10.904, 10.274], [2.229, 3.575, 10.935], [-2.463, 3.598, 11.419], [-0.072, 7.306, 11.507], [-0.063, 4.027, 11.666], [-0.356, 1.579, 11.974], [-2.202, 5.802, 12.384], [1.695, 7.599, 13.517], [-0.852, 7.372, 13.816], [0.555, 2.19, 14.07], [0.812, 4.918, 14.181], [-3.192, 4.608, 14.478], [-1.276, 8.866, 15.655], [-1.208, 6.068, 15.756], [2.707, 6.117, 15.728], [-1.184, 3.332, 15.822], [-3.227, 4.692, 17.287], [0.749, 4.764, 17.26], [0.726, 7.509, 17.205], [0.737, 1.94, 17.244], [2.684, 6.115, 18.716], [-1.259, 6.11, 18.711], [-1.211, 3.362, 18.724], [-1.28, 8.898, 18.712], [0.715, 7.52, 20.086], [0.717, 1.979, 20.152], [0.73, 4.729, 20.246], [-3.206, 4.698, 20.231]]}}], "notes_on_the_results": {"notes": ["in its cell the two crystals have mixed, so the interface isn't abrupt: the barrier there is that of the mixed layer found, and not of the contact's own crystal and face, and the interface energy includes the heat of that reaction, as far as this thin cell and short search let it go", "the search could add or remove atoms at the chemical potentials given, as if from a reservoir, and the interface energy includes what that gained; had the two crystals been their only source, with pure elements left over, the same cells would give −0.97 J/m², or less if those elements reacted in turn"]}, "run_times": ["structure search with the learned potential PET-MAD, 3 runs (91 to 141 atoms): 457 to 675 s each on 16 vCPUs (AMD EPYC, Intel Xeon).", "r²SCAN relaxation in our DFT code (91 atoms): 311 s on 16 vCPUs (Intel Xeon).", "r²SCAN single point in our DFT code (91 atoms): 416 s on 16 vCPUs (Intel Xeon)."]}